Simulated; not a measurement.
{"formula": "Rb2AgBrF3", "space_group": "Amm2", "property": "band gap", "method": {"name": "HSE06, without phonons or spin–orbit coupling", "program": "dft", "known_error": "We have no test on such magnets, and in our tests on 44 magnetic insulators of 3d metals HSE06 missed the measured gap by 0.7 eV on average."}, "notes": ["Whether the gap is direct is judged in the zone of the magnetic cell, which is twice as large as the crystal's primitive cell and folds its bands.", "The remaining notes are on the crystal's structure and ground state.", "r²SCAN can choose the wrong magnetic order, or give one to a crystal that really has none."], "structure": {"cell": {"a": 3.781, "b": 10.711, "c": 8.031}, "sites": [["Rb", "4d", 0, 0.2005, 0], ["Ag", "2b", 0.5, 0, 0.3031], ["Br", "2b", 0.5, 0, 0.6136], ["F", "2b", 0.5, 0, 0.0408], ["F", "4e", 0.5, 0.1939, 0.2828]], "relaxed_in": "r²SCAN", "starting_structure": "a calculated one from the Open Quantum Materials Database"}, "values": {"band_gap_eV": 1.8, "gap_type": "indirect, but nearly direct", "least_direct_gap_eV": 1.82, "sizes_of_the_largest_moments_within_atomic_spheres_μB": {"Ag": 0.49, "Br": 0.14, "F": 0.11}}, "ground_state": {"method": "r²SCAN", "program": "dft", "energy_above_hull_meV_per_atom": 26, "band_gap_eV": 0.84, "magnetic_order": "antiferromagnetic"}, "run_times": {"this_property": ["HSE06 single point with band energies (14 atoms, 24 k-points, bands at 8 k-points, spin-polarised): 57 s on 16 vCPUs (Intel Xeon)."]}}